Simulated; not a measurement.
{"formula": "Y2O3", "space_group": "Ia-3", "property": "a dopant's or impurity's charge states, levels and formation energy", "of": {"defect": "Al on Y's site", "site": ["Y", "8a", 0, 0, 0]}, "series": ["Guests on Y's site in Y2O3 (Ia-3)", "Al on Y's site in different crystals"], "results": {"r²SCAN": {"method": {"name": "r²SCAN supercell at one k-point, searched from several starting structures in PBEsol, corrected for its size, and set against HSE06's band edges, with the energies of the states that are stable or nearly so from a larger supercell of 160 atoms", "program": "VASP 6.6.1 for the supercells and the alignment of the band edges, and our DFT code for the host's permittivities, gap in HSE06 and competing phases, with our own scripts for the search, the relaxations and the size correction", "known_error": "As it's run here, against 16 measured levels of s and p elements on a site (12 in Si or Ge), this method was 0.09 eV off on average, or 7% of the gap (34% at worst), where guessing mid-gap is 31% off. That passed our mark. It gave no value for 2 more. The tests of the method as it's run here weren't blind: the calculation, and our rules for which values count, were refined after results on those cases had been seen, though nothing was fitted to them. Localised holes have come out as much as 0.8 eV too deep, which for Zn in Ga₂O₃ was 108% of the measured depth. Formation energies were checked only for 8 interstitial 3d metals in Si, and were 0.43 eV (16%) from measured ones on average, and mostly too low.", "formation_energies": "They are VASP's, all raised by 0.04 eV, which is our DFT code's difference from it on single points at a charge of 0, each with its own elements. That is because VASP's PAW files here are lighter."}, "values": {"host_band_gap_in_HSE06_eV": 5.65, "stable_charges": [1, 0], "further_charges_may_be_stable": true, "transition_levels": [{"charges": "+1/0", "rests_on": "the carrier's orbital in the distorted cell without it, which avoids self-interaction", "below_conduction_band_eV": 4.58, "kind": "hole localised at the defect"}], "formation_energy_with_fermi_level_at_valence_band_top_eV": {"+1": 0.92, "0": 1.99}, "formation_energy_with_fermi_level_in_mid_gap_eV": 1.99, "growth_for_these_energies": {"favours_the_defect": "most", "chemical_potentials_from_elements_at_0_K_eV": {"Al": -6.86, "Y": -8.04}, "in_equilibrium_with": ["solid YAlO₃ from the Materials Project"]}, "unpaired_electrons": {"+1": 1, "0": 0}, "capture_of_a_carrier": {"charge_before": 1, "captures": "electron", "zero_phonon_line_eV": 4.58, "relaxation_energy_eV": 1.35, "mean_phonon_energy_meV": 57, "huang_rhys_factor": 23.7, "classical_barrier_to_nonradiative_capture_eV": 1.92, "emission_peak_if_radiative_eV": 3.23, "emission_width_at_300_K_eV": 0.73}}, "bader_charges": {"method": "Bader's partition of r²SCAN's density in our DFT code, on VASP's structures and spins, in units of e. They are usually much smaller than formal charges.", "doubt": "For this defect, or for many in silicon, our DFT code warned of the partition, or left some electrons in basins without a nucleus. So all these charges may be far off.", "by_the_cell's_charge": {"+3": {"guest": 2.56, "atom_that_it_replaces": 2.22, "nearest_neighbours": [{"element": "O", "count": 4, "mean_charge": -1.36, "in_the_perfect_crystal": -1.47}]}, "0": {"guest": 2.58, "atom_that_it_replaces": 2.22, "nearest_neighbours": [{"element": "O", "count": 6, "mean_charge": -1.54, "in_the_perfect_crystal": -1.47}]}, "−1": {"guest": 2.58, "atom_that_it_replaces": 2.22, "nearest_neighbours": [{"element": "O", "count": 6, "mean_charge": -1.54, "in_the_perfect_crystal": -1.47}]}}}, "second_code": {"method": "Our DFT code repeated the stable states in r²SCAN as single points on VASP's structures and spins, with its own PAW files and its own energies of the elements. It then searched each for a lower electronic state, with the spin free and the atoms held. The structures, the band edges, any change in a larger supercell and any hydrogen-like estimate are taken from the first calculation, so those aren't checked. For a localised carrier only the closed shell at its structure was repeated, since its energy is taken from that.", "levels_above_valence_band": {"(+1/0)": {"difference_as_percent_of_the_gap": 0.0}}, "formation_energy_from_the_elements_in_mid_gap": {"VASP_eV": 3.13, "dft_eV": 3.17, "difference_as_percent": 1.2}, "search_by_charge": {"+3": "It found no state more than 0.05 eV lower.", "0": "It found no state more than 0.05 eV lower.", "−1": "It found no state more than 0.05 eV lower."}}}, "HSE06": {"method": {"name": "HSE06 supercell at one k-point, with the atoms relaxed from where r²SCAN left them after a search in PBEsol, and also from where the other hybrid did, and corrected for its size, with r²SCAN's changes of energy in a larger supercell of 160 atoms", "program": "Our DFT code, after the semilocal runs in VASP 6.6.1, with our own scripts for the search, the relaxations and the size correction", "known_error": "As it's run here, against 18 measured levels of s and p elements on a site (13 in Si or Ge), this method was 0.08 eV off on average, or 9% of the gap (36% at worst), and mostly too high, where guessing mid-gap is 32% off. That passed our mark. The tests of the method as it's run here weren't blind: the calculation, and our rules for which values count, were refined after results on those cases had been seen, though nothing was fitted to them. It usually binds a localised hole less deeply than the study in r²SCAN does."}, "values": {"host_band_gap_eV": 5.65, "stable_charges": null, "transition_levels": [{"charges": "+3/+2", "above_valence_band_eV": 0.36, "below_conduction_band_eV": 5.3}, {"charges": "+2/0", "above_valence_band_eV": 0.89, "below_conduction_band_eV": 4.76}, {"charges": "0/-1", "above_valence_band_eV": null, "below_conduction_band_eV": null}, {"charges": "-1/-2", "above_valence_band_eV": null, "below_conduction_band_eV": null}]}}, "DD-RSH-CAM": {"method": {"name": "DD-RSH-CAM supercell at one k-point, with the atoms relaxed from where r²SCAN left them after a search in PBEsol, and also from where the other hybrid did, and corrected for its size, with r²SCAN's changes of energy in a larger supercell of 160 atoms", "program": "Our DFT code, after the semilocal runs in VASP 6.6.1, with our own scripts for the search, the relaxations and the size correction", "known_error": "As it's run here, against 16 measured levels of s and p elements on a site (13 in Si or Ge), this method was 0.10 eV off on average, or 10% of the gap (42% at worst), and mostly too high, where guessing mid-gap is 31% off. That passed our mark. It gave no value for 2 more. The tests of the method as it's run here weren't blind: the calculation, and our rules for which values count, were refined after results on those cases had been seen, though nothing was fitted to them. Localised holes have come out over 1 eV too deep, which for Li in MgO is over 150% of the measured depth."}, "values": {"host_band_gap_eV": 7.08, "stable_charges": null, "transition_levels": [{"charges": "+3/+2", "above_valence_band_eV": 1.59, "below_conduction_band_eV": 5.49}, {"charges": "+2/0", "above_valence_band_eV": 2.17, "below_conduction_band_eV": 4.91}, {"charges": "0/-1", "above_valence_band_eV": null, "below_conduction_band_eV": null}, {"charges": "-1/-2", "above_valence_band_eV": null, "below_conduction_band_eV": null}]}}}, "formation_energy_from_the_elements_in_mid_gap": {"about": "The guest comes from its element at 0 K, and any atom that it replaces returns to its own, so no compound limits their chemical potentials. The Fermi level is in the middle of HSE06's gap, and each method has its own lowest charge there. The elements have r²SCAN's structures and magnetic orders in each method, but for weak moments and moves worth under 0.05 eV, and any change that r²SCAN found in a larger supercell is added in each. Unless it's noted otherwise, the r²SCAN and rev-vdW-DF2 values are VASP's, shifted by our DFT code's difference from it on single points in r²SCAN. The HSE06 value comes from the same code and supercells as its levels, with no dispersion forces. The rev-vdW-DF2 value comes from single points in VASP on r²SCAN's structures and spins, at each charge within 0.5 eV of the lowest in r²SCAN. HSE06's and rev-vdW-DF2's formation energies haven't been checked against measurements. HSE06's value rests on elemental Y, and a hybrid is poorly suited to a metal with partly filled d bands.", "r²SCAN": {"program": "VASP, shifted towards our DFT code", "charge": 0, "energy_eV": 3.17}, "HSE06": {"program": "our DFT code", "charge": 0, "energy_eV": 3.3, "by_charge_with_fermi_level_at_valence_band_top_eV": {"+3": 1.16, "+2": 1.52, "0": 3.3}}, "rev-vdW-DF2": {"program": "VASP, shifted towards our DFT code", "charge": 0, "energy_eV": 2.97}, "agreement": {"on_the_sign": "they agree", "spread_eV": 0.33, "spread_as_percent_of_the_mean_size": 10}}, "explaining_quantities": {"about": "These are for the first supercell, and the charges that came out stable, except those whose energy is only an estimate. Each functional relaxes from the last one's structure, and stops once it's predicted to gain under 8 meV more (16 in r²SCAN, after its first step), so distances may be a few hundredths of an Å off its own minimum, or still the last one's. One k-point can split bonds that should be equal, by as much as 6% for a soft centre in a narrow gap, and so a splitting of that size doesn't show a real distortion. A guest's move off its site may be false too. Orbitals are Kohn–Sham ones at the supercell's one k-point, which misses the band edges, and count from that functional's own valence-band top with no correction for the cell's charge, so they aren't transition levels. The nearest atoms needn't all be bonded.", "host_band_edges_on_r²SCAN's_structure_with_the_mean_potentials_aligned": {"r²SCAN": {"valence_band_top_eV": 0.0, "conduction_band_bottom_eV": 4.67}, "HSE06": {"valence_band_top_eV": -0.74, "conduction_band_bottom_eV": 4.92}}, "host_static_permittivity_in_r²SCAN_principal_values": [12.8, 12.8, 12.8], "r²SCAN": {"moments_and_shares": "within VASP's atomic spheres", "nearest_atoms_of_the_replaced_atom_Å": {"O": [2.28, 2.28, 2.28, 2.28, 2.28, 2.28]}, "by_charge": {"+3": {"is_settled": false, "nearest_atoms_Å": {"O": [1.77, 1.77, 1.79, 1.86, 2.63, 2.88]}, "guest_off_its_site_Å": 0.63, "largest_move_of_a_host_atom_Å": 1.91, "the_cell's_moment_μB": 1, "moment_on_the_guest_μB": 0.0, "highest_filled_orbital": {"eV": -0.11, "percent_on_the_guest": 0}, "lowest_empty_orbital": {"eV": 0.79, "percent_on_the_guest": 0}}, "+1": {"nearest_atoms_Å": {"O": [1.93, 1.95, 1.97, 2.02, 2.06, 2.11]}, "guest_off_its_site_Å": 0.14, "largest_move_of_a_host_atom_Å": 0.45, "percent_of_the_trapped_carrier_on_the_guest": 0}, "0": {"nearest_atoms_Å": {"O": [2.03, 2.03, 2.03, 2.05, 2.05, 2.05]}, "guest_off_its_site_Å": 0.01, "largest_move_of_a_host_atom_Å": 0.27, "the_cell's_moment_μB": 0, "highest_filled_orbital": {"eV": 0.03, "percent_on_the_guest": 0}, "lowest_empty_orbital": {"eV": 4.72, "percent_on_the_guest": 3}}, "-1": {"is_settled": false, "nearest_atoms_Å": {"O": [1.95, 2.01, 2.03, 2.04, 2.05, 2.11]}, "guest_off_its_site_Å": 0.03, "largest_move_of_a_host_atom_Å": 0.38, "the_cell's_moment_μB": 1, "moment_on_the_guest_μB": 0.0, "highest_filled_orbital": {"eV": 3.72, "percent_on_the_guest": 0}, "lowest_empty_orbital": {"eV": 4.72, "percent_on_the_guest": 2}}}}, "HSE06": {"moments_and_shares": "Hirshfeld's and Voronoi's, in our DFT code", "nearest_atoms_of_the_replaced_atom_Å": {"O": [2.28, 2.28, 2.28, 2.28, 2.28, 2.28]}, "by_charge": {"+4": {"is_settled": false, "nearest_atoms_Å": {"O": [1.75, 1.75, 1.77, 1.93, 2.41, 2.73]}, "guest_off_its_site_Å": 0.74, "largest_move_of_a_host_atom_Å": 2.0, "the_cell's_moment_μB": 0, "highest_filled_orbital": {"eV": -0.14, "percent_on_the_guest": 0}, "lowest_empty_orbital": {"eV": 4.55, "percent_on_the_guest": 1}}, "+3": {"is_settled": false, "nearest_atoms_Å": {"O": [1.76, 1.77, 1.78, 1.84, 2.62, 2.9]}, "guest_off_its_site_Å": 0.65, "largest_move_of_a_host_atom_Å": 1.93, "the_cell's_moment_μB": 1, "moment_on_the_guest_μB": 0.0, "highest_filled_orbital": {"eV": -0.12, "percent_on_the_guest": 0}, "lowest_empty_orbital": {"eV": 2.2, "percent_on_the_guest": 0}}, "+2": {"is_settled": false, "nearest_atoms_Å": {"O": [1.78, 1.79, 1.8, 1.82, 2.55], "Y": [3.06]}, "guest_off_its_site_Å": 0.6, "largest_move_of_a_host_atom_Å": 1.83, "the_cell's_moment_μB": 0, "highest_filled_orbital": {"eV": 0.12, "percent_on_the_guest": 0}, "lowest_empty_orbital": {"eV": 4.86, "percent_on_the_guest": 1}}, "0": {"is_settled": false, "nearest_atoms_Å": {"O": [2.04, 2.04, 2.04, 2.05, 2.05, 2.05]}, "guest_off_its_site_Å": 0.01, "largest_move_of_a_host_atom_Å": 0.26, "the_cell's_moment_μB": 0, "highest_filled_orbital": {"eV": 0.04, "percent_on_the_guest": 0}, "lowest_empty_orbital": {"eV": 5.77, "percent_on_the_guest": 2}}, "-1": {"is_settled": false, "nearest_atoms_Å": {"O": [1.95, 2.02, 2.04, 2.05, 2.05, 2.11]}, "guest_off_its_site_Å": 0.03, "largest_move_of_a_host_atom_Å": 0.38, "the_cell's_moment_μB": 1, "moment_on_the_guest_μB": 0.01, "highest_filled_orbital": {"eV": 4.22, "percent_on_the_guest": 0}, "lowest_empty_orbital": {"eV": 5.75, "percent_on_the_guest": 2}}, "-2": {"is_settled": false, "nearest_atoms_Å": {"O": [1.84, 1.84, 1.84], "Y": [2.96, 2.96, 2.96]}, "guest_off_its_site_Å": 1.27, "largest_move_of_a_host_atom_Å": 0.37, "the_cell's_moment_μB": 0, "highest_filled_orbital": {"eV": 3.79, "percent_on_the_guest": 32}, "lowest_empty_orbital": {"eV": 6.06, "percent_on_the_guest": 2}}}}, "DD-RSH-CAM": {"moments_and_shares": "Hirshfeld's and Voronoi's, in our DFT code", "nearest_atoms_of_the_replaced_atom_Å": {"O": [2.28, 2.28, 2.28, 2.28, 2.28, 2.28]}, "by_charge": {"+4": {"is_settled": false, "nearest_atoms_Å": {"O": [1.73, 1.74, 1.74, 1.9, 2.48, 2.73]}, "guest_off_its_site_Å": 0.78, "largest_move_of_a_host_atom_Å": 2.03, "the_cell's_moment_μB": 0, "highest_filled_orbital": {"eV": -0.15, "percent_on_the_guest": 0}, "lowest_empty_orbital": {"eV": 6.34, "percent_on_the_guest": 1}}, "+3": {"is_settled": false, "nearest_atoms_Å": {"O": [1.76, 1.77, 1.77, 1.79, 2.6], "Y": [3.02]}, "guest_off_its_site_Å": 0.66, "largest_move_of_a_host_atom_Å": 1.94, "the_cell's_moment_μB": 1, "moment_on_the_guest_μB": 0.0, "highest_filled_orbital": {"eV": -0.08, "percent_on_the_guest": 1}, "lowest_empty_orbital": {"eV": 4.55, "percent_on_the_guest": 0}}, "+2": {"is_settled": false, "nearest_atoms_Å": {"O": [1.77, 1.78, 1.78, 1.79, 2.59], "Y": [3.03]}, "guest_off_its_site_Å": 0.64, "largest_move_of_a_host_atom_Å": 1.94, "the_cell's_moment_μB": 0, "highest_filled_orbital": {"eV": 0.19, "percent_on_the_guest": 0}, "lowest_empty_orbital": {"eV": 6.48, "percent_on_the_guest": 1}}, "0": {"is_settled": false, "nearest_atoms_Å": {"O": [2.04, 2.04, 2.04, 2.05, 2.05, 2.05]}, "guest_off_its_site_Å": 0.01, "largest_move_of_a_host_atom_Å": 0.26, "the_cell's_moment_μB": 0, "highest_filled_orbital": {"eV": 0.04, "percent_on_the_guest": 0}, "lowest_empty_orbital": {"eV": 7.25, "percent_on_the_guest": 2}}, "-1": {"is_settled": false, "nearest_atoms_Å": {"O": [1.94, 2.03, 2.04, 2.05, 2.06, 2.11]}, "guest_off_its_site_Å": 0.03, "largest_move_of_a_host_atom_Å": 0.39, "the_cell's_moment_μB": 1, "moment_on_the_guest_μB": 0.01, "highest_filled_orbital": {"eV": 4.83, "percent_on_the_guest": 0}, "lowest_empty_orbital": {"eV": 7.22, "percent_on_the_guest": 2}}, "-2": {"is_settled": false, "nearest_atoms_Å": {"O": [1.82, 1.82, 1.82], "Y": [2.96, 2.96, 2.96]}, "guest_off_its_site_Å": 1.28, "largest_move_of_a_host_atom_Å": 0.39, "the_cell's_moment_μB": 0, "highest_filled_orbital": {"eV": 4.41, "percent_on_the_guest": 33}, "lowest_empty_orbital": {"eV": 7.53, "percent_on_the_guest": 1}}}}}, "structure": {"host": {"relaxed_in": "r²SCAN", "relaxed_by": "our DFT code", "cell": {"a": 10.609}, "sites": [["Y", "8a", 0, 0, 0], ["Y", "24d", 0.2826, 0, 0.25], ["O", "48e", 0.0983, 0.1408, 0.6299]], "starting_structure": "a measured one from the Crystallography Open Database"}, "defect_in_r²SCAN": {"supercell_vectors_Å": [[0.0, 0.0, -10.609], [0.0, 10.609, 0.0], [10.609, 0.0, 0.0]], "the_16_nearest_atoms_from_the_guest_by_charge_Å": {"+3, not settled": [["O", -0.72, 1.45, 0.71], ["O", 1.45, -0.82, 0.61], ["O", -1.26, -1.2, 0.44], ["O", -0.03, 0.07, -1.86], ["O", -1.08, 1.02, -2.17], ["O", 1.74, 1.54, -1.69], ["Y", -2.19, 0.1, 2.13], ["Y", 0.16, -2.59, 1.73], ["Y", -2.46, 2.42, -0.55], ["Y", 0.2, 2.76, 2.39], ["O", -0.87, -1.39, 3.33], ["O", 1.53, 1.12, 3.19], ["Y", 2.97, -2.25, -0.48], ["Y", 3.16, 0.16, 2.05], ["Y", -2.49, -2.85, -0.6], ["O", -3.72, 1.16, 0.9]], "+1": [["O", -0.74, 1.32, 1.2], ["O", -1.24, -1.29, 0.77], ["O", 0.9, -1.17, -1.31], ["O", 1.42, 1.1, -0.93], ["O", -1.23, 0.87, -1.42], ["O", 1.39, -0.9, 1.31], ["Y", -2.14, -0.04, 2.52], ["Y", -2.5, 2.24, -0.06], ["Y", 0.13, -2.61, 2.16], ["Y", 0.04, 2.56, -2.35], ["Y", 2.73, -2.23, -0.06], ["Y", 2.42, 0.01, -2.77], ["Y", 0.14, 2.61, 2.88], ["Y", -2.52, -2.98, -0.11], ["Y", -2.87, -0.04, -2.71], ["Y", 3.07, 0.01, 2.56]], "0": [["O", 1.28, -0.85, 1.33], ["O", 1.33, 1.28, -0.85], ["O", -0.85, 1.33, 1.28], ["O", -1.35, -1.3, 0.85], ["O", 0.85, -1.35, -1.29], ["O", -1.3, 0.84, -1.35], ["Y", 2.22, 0.02, -2.59], ["Y", -2.23, -0.04, 2.58], ["Y", 2.58, -2.23, -0.04], ["Y", -0.04, 2.58, -2.23], ["Y", -2.59, 2.22, 0.02], ["Y", 0.02, -2.59, 2.22], ["Y", 0.02, 2.61, 2.96], ["Y", 2.96, 0.02, 2.62], ["Y", 2.61, 2.96, 0.02], ["Y", -0.03, -2.63, -2.97]], "-1, not settled": [["O", 1.27, -0.8, 1.23], ["O", -0.85, 1.32, 1.26], ["O", -1.28, 0.82, -1.35], ["O", 1.33, 1.27, -0.88], ["O", -1.33, -1.31, 0.84], ["O", 0.86, -1.38, -1.33], ["Y", -2.59, 2.2, 0.02], ["Y", -0.03, 2.55, -2.26], ["Y", -2.24, -0.07, 2.57], ["Y", 0.11, -2.55, 2.27], ["Y", 2.58, -2.25, -0.05], ["Y", 2.23, 0.0, -2.6], ["Y", 0.02, 2.59, 2.95], ["Y", 2.62, 2.93, 0.01], ["Y", -2.94, -0.06, -2.63], ["Y", 2.91, -0.09, 2.67]]}}}, "notes": {"on all the methods": ["Charges from +4 to −2 were calculated, in a supercell of 80 atoms whose images lie 10.6 Å apart. There, at one mean-value k-point, away from Γ, VASP relaxed 125 defect structures with PBEsol, and then, with r²SCAN, the best at each charge that the defect held. A relaxation stops, often at its first step in the second functional, once it is predicted to gain under 4 meV more in the first or 8 meV in the second (16 after its first step), and that gain is counted. One that runs out of steps may have up to 50 meV left. The size correction (after Kumagai and Oba) uses a static permittivity of 12.8. Of the structures in PBEsol, 44 began from random distortions on the reported site, at charges of +3, +2, 0, −1 and −2, and 21 of these came to no usable end. Where PBEsol left other forms near the best there, the lowest few were relaxed in r²SCAN too. Last, six in PBEsol began from the best structure of a nearby charge. That stage found no clearly lower state that is counted. Each of two sites of Y had its own search through the charges. The numbers here are for the site Y1, on which the defect costs least in r²SCAN, to within 0.1 eV, in mid-gap.", "The levels on the other site are only for information, and are from r²SCAN's energies in the first supercell, counted from HSE06's valence-band top. On Y2 it costs 0.01 eV more in mid-gap, and has (+3/+2) at 0.25 eV; (+2/+1) unsettled at 0.68 eV; (+1/0) at 1.23 eV; (0/−1) at 5.25 eV; (−1/−2) at 5.51 eV.", "An electron that might trap itself beside it wasn't sought.", "Only the nearest neighbours are listed, so longer bonds may be left out.", "An element's sites are numbered in the order in which the structure lists them.", "Every value leaves out spin–orbit coupling, which in r²SCAN hardly changes the host's gap.", "The host was relaxed with its symmetry kept. On a coarser k-mesh that both codes took, VASP's gap with the supercell's PAW files differs from our DFT code's in HSE06 by −0.007 eV (−0.1%), and in DD-RSH-CAM by −0.018 eV (−0.3%).", "DD-RSH-CAM's share of exact exchange comes from the electronic permittivity in r²SCAN, and wasn't made self-consistent. Fitted to the screening in the random-phase approximation on r²SCAN's bands, its inverse range is 1.37 Å⁻¹.", "The search can still miss a lower structure. In 91 settled defects of a random sample, twelve further random starting structures at each charge that they held lowered the least energy at some Fermi level by over 0.1 eV in 11, in r²SCAN's first supercell. The median of those falls was 0.4 eV (17% of the gap), and the largest 1.9 eV. Counting unstable charges too, 27 of 424 states fell by over 0.1 eV. This record's values include no such further random structures.", "To scale any error here, 0.1 eV is 1.8% of this crystal's gap in HSE06. The tests and other runs of ours that the methods' notes cite mostly used earlier builds of the programs."], "on r²SCAN": ["Aligned by the mean electrostatic potential, HSE06's valence-band top lies 0.74 eV below r²SCAN's, and its conduction-band bottom 0.24 eV above r²SCAN's, whose gap is 4.67 eV with the supercell's settings. Unless it is said below, a deep level stays put while those edges move, so its depth changes by that edge's shift.", "With r²SCAN, VASP also relaxed the states that are stable or nearly so in a larger supercell, of 160 atoms whose images lie 15.0 Å apart, and corrected them likewise. That changed their energies by +0.06 eV at +3, −0.01 eV at +2, −0.04 eV at +1 with the hole trapped, 0.00 eV at 0, +0.05 eV at −1 and +0.04 eV at −2. The results include those changes, while the structures and the relaxation that follows a capture are the first cell's. Any other charge takes the change of the nearest one that was repeated without a trapped carrier. Counting from the valence-band top, the first cell alone gave (+3/+1) unsettled at 0.42 eV; (+1/0) at 1.04 eV; (0/−1) at 5.20 eV. Not all of that is settled.", "At the level (+1/0) the hole is localised on a pair of O that were 2.71 Å apart. Its energy is taken from the orbital that it empties, in the distorted cell with that orbital filled, since r²SCAN would spread it out, and moves with the valence-band top from r²SCAN to HSE06.", "At a charge of 0, it has 6 O at 2.04 Å, where Y had 6 O at 2.28 Å. At a charge of −1, with one unpaired electron and 72% of the atoms' spin on four Y, it has 6 O at 1.95 to 2.11 Å, where Y had 6 O at 2.28 Å. At a charge of +3, with one unpaired electron and 80% of the atoms' spin on two O, it has 4 O at 1.77 to 1.86 Å, where Y had 6 O at 2.28 Å (of which 2 O are now 2.63 to 2.88 Å away), and lies 0.6 Å off the site, and one O atom has moved 1.9 Å off its site, and two O have formed a bond of 1.46 Å. At a charge of +1 the defect has the localised hole. It is shared by two O, which close from 2.71 to 2.36 Å and hold 44% and 36% of its orbital.", "At a charge of −2 it or the atoms near it can rearrange, but the best such structure that was found misses being stable by 0.20 eV where it comes nearest: it has 3 O at 1.84 Å, where Y had 6 O at 2.28 Å (of which 3 O are now 3.39 Å away), and lies 1.3 Å off the site.", "At a charge of +1 the defect can capture an electron from the conduction-band bottom, which frees 4.58 eV. The atoms then move, by 2.4 amu^½ Å in mass-weighted distance, and give 1.35 eV to phonons, so the emission peaks at 3.23 eV. Of that relaxation, 0.33 eV is the correction for the cell's size, mostly for the ions' polarisation beyond it. The motion and its forces are only those within the cell. By the forces that set off that motion, the phonons' mean energy is 57 meV, and so the Huang–Rhys factor is 24. That makes the band 0.65 eV wide at half its height in the cold, and 0.73 eV at 300 K. The two states' parabolas cross 1.9 eV up, which is the classical barrier to capture without light. Any error in HSE06's gap passes into these energies. Stiff modes rule the phonons' mean energy, so the Huang–Rhys factor is a lower bound. The electron is taken from its band's edge, though by this method it first traps itself in this crystal, by perhaps 0.41 eV, which would lower the zero-phonon line by as much. In our tests of an earlier version of this method in GaN, emission peaks were 0.15 to 0.9 eV too low, or 4 to 26% of its gap.", "At a charge of −1, but for the move of the conduction-band bottom to HSE06's, electrons are bound hardly more deeply than in the perfect crystal, if at all, and may lie on the host. So that charge isn't counted. At a charge of +3, some of the holes are in a bond between the host's own O atoms. In r²SCAN the lowest such bond that we found in the perfect crystal, calculated likewise, has its own level (+2/0) 0.32 eV above the valence-band top. The defect's state in r²SCAN lies only 0.10 eV lower than it would with such holes in such bonds far away, so they are taken as the host's, and that method counts no charge from +3 up. By this method a hole also traps itself in the perfect crystal, by 0.51 eV, so no more than the rest of its depth binds it to the defect. Whether a charge more positive than +1 is stable isn't known, since that turns on an energy that this method can't give. Whether a charge more negative than 0 is stable isn't known, since that turns on an energy that this method can't give.", "These numbers aren't settled, and are only for information. With the Fermi level at the valence-band top, the formation energy came out at 0.18 eV at a charge of +3, 0.65 eV at +2, 7.24 eV at −1 and 13.09 eV at −2. Counted from the valence-band top, the runs put the level (+3/+1) at 0.37 eV and the level (0/−1) at 5.25 eV.", "O₂ is taken as no richer than at 1000 K and 1 bar, and all else is at 0 K.", "HSE06 often makes so wide a gap too narrow, by a few tenths of an eV or, in the widest, by over 2 eV, so levels may lie further from one edge or both than is given, and one just inside the true gap may be missed. The edges' error also passes into the formation energies of charged states, and of those with a shallow or localised carrier.", "The chemical potentials rest on energies at 0 K in r²SCAN, by our DFT code, of the elements, the host and any competing phases, each relaxed within its symmetry and searched for lower magnetic states in small cells. Those phases were picked from lists of known and predicted crystals by earlier calculations and learned potentials' estimates, so one may have been missed. Unmeasured cells that seem to be only the host with a little of the guest weren't counted.", "The formation energy depends only on the difference between the two chemical potentials, and other pairs may give the same.", "Between the charges +3 and 0 this Al's Bader charge changes by only 0.02 e, so the carriers that make that difference probably lie mostly on the host's atoms."], "on HSE06": ["Our DFT code then relaxed the perfect cell and ten of the defect's structures in HSE06, on the same lattice. The perfect cell's atoms hardly moved. The valence-band top and the gap of 5.65 eV are HSE06's by our DFT code for the crystal's own cell, whose atoms were relaxed likewise, but on a k-mesh and with its symmetry kept. That hardly changed the gap.", "The study in r²SCAN has these doubts. At a charge of −1, but for the move of the conduction-band bottom to HSE06's, electrons are bound hardly more deeply than in the perfect crystal, if at all, and may lie on the host. So that charge isn't counted. At a charge of +3, some of the holes are in a bond between the host's own O atoms. In r²SCAN the lowest such bond that we found in the perfect crystal, calculated likewise, has its own level (+2/0) 0.32 eV above the valence-band top. The defect's state in r²SCAN lies only 0.10 eV lower than it would with such holes in such bonds far away, so they are taken as the host's, and that method counts no charge from +3 up. By this method a hole also traps itself in the perfect crystal, by 0.51 eV, so no more than the rest of its depth binds it to the defect. Whether a charge more positive than +1 is stable isn't known, since that turns on an energy that this method can't give. Whether a charge more negative than 0 is stable isn't known, since that turns on an energy that this method can't give. The hybrid started only from its structures and what those became in the other hybrid, so a level beside a charge of −1 isn't settled here either.", "At a charge of +4, some of the holes are in a bond between the host's own O atoms. In HSE06 the lowest such bond that we found in the perfect crystal, calculated likewise, has its own level (+2/0) 0.46 eV above the valence-band top. The defect's state in HSE06 lies 0.29 eV higher than it would with such holes in such bonds far away (by that bond's energy in the first supercell), so they are taken as the host's, and that method counts no charge from +4 up. Whether a charge more positive than +3 is stable isn't known.", "At each structure's end our DFT code searched for a lower electronic state, with the net spin free. The atoms were held in that search, so it can miss a state that is lower only once they have moved. For the states that count it found none more than 0.03 eV lower.", "At a charge of +3 the defect was also relaxed from the structure and spin that it has in DD-RSH-CAM, which gave no clearly lower state that it holds tightly. At a charge of +1 the defect was also relaxed from the structure and spin that it has in DD-RSH-CAM, which gave no clearly lower state that it holds tightly.", "With r²SCAN, VASP also relaxed the states that are stable or nearly so in a larger supercell, of 160 atoms whose images lie 15.0 Å apart, and corrected them likewise. That changed their energies by +0.06 eV at +3, −0.01 eV at +2, −0.04 eV at +1, 0.00 eV at 0, +0.05 eV at −1 and +0.04 eV at −2. HSE06 wasn't run in that cell, and its energies at those charges are given the same changes. Any other charge takes the change of the nearest one that was repeated without a trapped carrier. Where its own hole is spread and not trapped, that state takes the change of the one without it.", "As the Fermi level rises through the gap, the defect's charge seems to go from +4 to +3, then +2, then 0, then −1, then −2. (+4/+3) isn't settled, and came out 0.33 eV above the valence-band top and 5.32 eV below the conduction-band bottom. (+3/+2) lies 0.36 eV above the valence-band top and 5.30 eV below the conduction-band bottom. (+2/0) lies 0.89 eV above the valence-band top and 4.76 eV below the conduction-band bottom. It takes more than one electron at once (negative U), and there the charge +1 lies 0.16 eV higher. (0/−1) isn't settled, and came out 5.31 eV above the valence-band top and 0.35 eV below the conduction-band bottom. (−1/−2) isn't settled, and came out 5.58 eV above the valence-band top and 0.07 eV below the conduction-band bottom.", "That study's energy at a charge of +1 isn't plain r²SCAN's, whose self-interaction tends to spread a carrier. The trapped hole's energy is taken from its orbital, as calculated in the same structure without that carrier. Not all of that study's levels are settled.", "At a charge of 0, it has 6 O at 2.05 Å, where Y had 6 O at 2.28 Å. At a charge of −1, with one unpaired electron and 70% of the atoms' spin on four Y, it has 6 O at 1.95 to 2.11 Å, where Y had 6 O at 2.28 Å. At a charge of +2, it has 4 O at 1.78 to 1.82 Å, where Y had 6 O at 2.28 Å (of which 2 O are now 2.55 to 3.13 Å away), and lies 0.6 Å off the site, and one O atom has moved 1.8 Å off its site, and two O have formed a bond of 1.48 Å. At a charge of −2, it has 3 O at 1.84 Å, where Y had 6 O at 2.28 Å (of which 3 O are now 3.40 Å away), and lies 1.3 Å off the site. At a charge of +3, with one unpaired electron and 88% of the atoms' spin on two O, it has 4 O at 1.76 to 1.84 Å, where Y had 6 O at 2.28 Å (of which 2 O are now 2.62 to 2.90 Å away), and lies 0.6 Å off the site, and one O atom has moved 1.9 Å off its site, and two O have formed a bond of 1.44 Å.", "The defect's own relaxation in HSE06 gained 2.04 eV at +4, 0.06 eV at +3, 0.06 eV at +2, 0.02 eV at +1, 0.01 eV at 0, 0.01 eV at −1 and 0.01 eV at −2. Methods can differ by half an eV or more on such a carrier, even on one structure.", "The following capture's numbers are only for information, and aren't settled, since one of its two states isn't counted as stable. At a charge of +2 the defect can capture an electron from the conduction-band bottom, which frees 4.60 eV. Of that relaxation, 0.33 eV is the correction for the cell's size, mostly for the ions' polarisation beyond it. The motion and its forces are only those within the cell. By the forces that set off that motion, the phonons' mean energy is 24 meV, and so the Huang–Rhys factor is 145. That makes the band 0.69 eV wide at half its height in the cold, and 1.04 eV at 300 K. The two states' parabolas cross 0.08 eV up, which is the classical barrier to capture without light. Any error in HSE06's gap passes into these energies. This capture is at the level (+2/+1), 1.05 eV above the valence-band top and 4.60 eV below the conduction-band bottom. That isn't among the levels above, since the state at a charge of +1 misses being stable by 0.16 eV where it comes nearest. In that state, with one unpaired electron and 91% of the atoms' spin on two O, it has 6 O at 1.93 to 2.12 Å, where Y had 6 O at 2.28 Å.", "That near the conduction-band bottom, and at so high a charge, (−1/−2) may not lie in the gap at all, given the error of the correction for the cell's size.", "In the study in r²SCAN, but for the move of the valence-band top to HSE06's, the last hole at a charge of +3 and +2 is bound hardly more deeply, if at all, than one that traps itself in the perfect crystal, which gains 0.51 eV with its self-interaction avoided. So it may belong or pass to the host, and those charges may not be stable. HSE06 often makes so wide a gap too narrow, by a few tenths of an eV or, in the widest, by over 2 eV, so levels may lie further from one edge or both than is given, and one just inside the true gap may be missed.", "The search can miss holes that are trapped on separate anions, and the hybrid was given a further start for them only where its notes say so, on one choice of atoms. So a state with several holes may lie lower than any here, by some tenths of an eV or more, which would move or add levels on the valence band's side.", "At a charge of +3 or +2, some of the holes are in a bond between the host's own O atoms. In HSE06 the lowest such bond that we found in the perfect crystal, calculated likewise, has its own level (+2/0) 0.46 eV above the valence-band top. To move two of the defect's holes into one far away would cost 0.48 eV at +3 and 0.86 eV at +2.", "This Al has its usual valence at a charge of 0, so at −2 the last electrons may be trapped on the host's atoms beside it.", "This Al has no valence electron left to give once the defect's charge is 0, so at +2 the further holes are on the host's atoms."], "on DD-RSH-CAM": ["Our DFT code then relaxed the perfect cell and nine of the defect's structures in DD-RSH-CAM, on the same lattice. The perfect cell's atoms moved by up to 0.01 Å, which gained 0.03 eV, and the defect's structures were given the same moves beforehand. The valence-band top and the gap of 7.08 eV are DD-RSH-CAM's by our DFT code for the crystal's own cell, whose atoms were relaxed likewise, but on a k-mesh and with its symmetry kept. That hardly changed the gap. DD-RSH-CAM's share of exact exchange falls from 100% at short range to 27% at long range, which is the inverse of the crystal's electronic permittivity, and is half way between at 0.3 Å.", "The study in r²SCAN has these doubts. At a charge of −1, but for the move of the conduction-band bottom to HSE06's, electrons are bound hardly more deeply than in the perfect crystal, if at all, and may lie on the host. So that charge isn't counted. At a charge of +3, some of the holes are in a bond between the host's own O atoms. In r²SCAN the lowest such bond that we found in the perfect crystal, calculated likewise, has its own level (+2/0) 0.32 eV above the valence-band top. The defect's state in r²SCAN lies only 0.10 eV lower than it would with such holes in such bonds far away, so they are taken as the host's, and that method counts no charge from +3 up. By this method a hole also traps itself in the perfect crystal, by 0.51 eV, so no more than the rest of its depth binds it to the defect. Whether a charge more positive than +1 is stable isn't known, since that turns on an energy that this method can't give. Whether a charge more negative than 0 is stable isn't known, since that turns on an energy that this method can't give. The hybrid started only from its structures and what those became in the other hybrid, so a level beside a charge of −1 isn't settled here either.", "At a charge of +4, some of the holes are in a bond between the host's own O atoms. In DD-RSH-CAM the lowest such bond that we found in the perfect crystal, calculated likewise, has its own level (+2/0) 1.54 eV above the valence-band top. The defect's state in DD-RSH-CAM lies 0.28 eV higher than it would with such holes in such bonds far away (by that bond's energy in the first supercell), so they are taken as the host's, and that method counts no charge from +4 up. Whether a charge more positive than +3 is stable isn't known.", "At each structure's end our DFT code searched for a lower electronic state, with the net spin free. The atoms were held in that search, so it can miss a state that is lower only once they have moved. For the states that count it found none more than 0.03 eV lower.", "At a charge of +3 the defect was also relaxed from the structure and spin that it has in HSE06, which gave no clearly lower state that it holds tightly.", "With r²SCAN, VASP also relaxed the states that are stable or nearly so in a larger supercell, of 160 atoms whose images lie 15.0 Å apart, and corrected them likewise. That changed their energies by +0.06 eV at +3, −0.01 eV at +2, −0.04 eV at +1, 0.00 eV at 0, +0.05 eV at −1 and +0.04 eV at −2. DD-RSH-CAM wasn't run in that cell, and its energies at those charges are given the same changes. Any other charge takes the change of the nearest one that was repeated without a trapped carrier. Where its own hole is spread and not trapped, that state takes the change of the one without it.", "As the Fermi level rises through the gap, the defect's charge seems to go from +4 to +3, then +2, then 0, then −1, then −2. (+4/+3) isn't settled, and came out 1.28 eV above the valence-band top and 5.80 eV below the conduction-band bottom. (+3/+2) lies 1.59 eV above the valence-band top and 5.49 eV below the conduction-band bottom. (+2/0) lies 2.17 eV above the valence-band top and 4.91 eV below the conduction-band bottom. It takes more than one electron at once (negative U), and there the charge +1 lies 0.26 eV higher. (0/−1) isn't settled, and came out 6.35 eV above the valence-band top and 0.73 eV below the conduction-band bottom. (−1/−2) isn't settled, and came out 6.40 eV above the valence-band top and 0.68 eV below the conduction-band bottom.", "That puts (+1/0) 4.58 eV and (0/−1) 0.41 eV below HSE06's conduction-band bottom. That study's energy at a charge of +1 isn't plain r²SCAN's, whose self-interaction tends to spread a carrier. The trapped hole's energy is taken from its orbital, as calculated in the same structure without that carrier. Not all of that study's levels are settled.", "At a charge of 0, it has 6 O at 2.05 Å, where Y had 6 O at 2.28 Å. At a charge of −1, with one unpaired electron and 70% of the atoms' spin on four Y, it has 6 O at 1.94 to 2.11 Å, where Y had 6 O at 2.28 Å. At a charge of +2, it has 4 O at 1.77 to 1.79 Å, where Y had 6 O at 2.28 Å (of which 2 O are now 2.59 to 3.26 Å away), and lies 0.6 Å off the site, and one O atom has moved 1.9 Å off its site, and two O have formed a bond of 1.44 Å. At a charge of −2, it has 3 O at 1.82 Å, where Y had 6 O at 2.28 Å (of which 3 O are now 3.43 Å away), and lies 1.3 Å off the site. At a charge of +3, with one unpaired electron and 83% of the atoms' spin on one O, it has 4 O at 1.76 to 1.79 Å, where Y had 6 O at 2.28 Å (of which 2 O are now 2.60 to 3.11 Å away), and lies 0.7 Å off the site, and one O atom has moved 1.9 Å off its site, and two O have formed a bond of 1.44 Å.", "The defect's own relaxation in DD-RSH-CAM gained 3.50 eV at +4, 0.19 eV at +3, 0.16 eV at +2, 1.05 eV at +1, 0.01 eV at 0, 0.02 eV at −1 and 0.04 eV at −2. Methods can differ by half an eV or more on such a carrier, even on one structure.", "The following capture's numbers are only for information, and aren't settled, since one of its two states isn't counted as stable. At a charge of +2 the defect can capture an electron from the conduction-band bottom, which frees 4.64 eV. The atoms then rearrange, by 8.9 amu^½ Å in mass-weighted distance, and give 3.33 eV to phonons, so the emission peaks at 1.32 eV. Of that relaxation, 0.31 eV is the correction for the cell's size, mostly for the ions' polarisation beyond it. The motion and its forces are only those within the cell. An atom moves by 1.5 Å or more, even to the nearest copy of the final structure. By the forces that set off that motion, the phonons' mean energy is 25 meV, and so the Huang–Rhys factor is 131. That makes the band 0.68 eV wide at half its height in the cold, and 1.01 eV at 300 K. The two states' parabolas cross 0.13 eV up, which is the classical barrier to capture without light. Any error in DD-RSH-CAM's gap passes into these energies. This capture is at the level (+2/+1), 2.44 eV above the valence-band top and 4.64 eV below the conduction-band bottom. That isn't among the levels above, since the state at a charge of +1 misses being stable by 0.26 eV where it comes nearest. In that state, with one unpaired electron and 83% of the atoms' spin on one O, it has 6 O at 1.90 to 2.07 Å, where Y had 6 O at 2.28 Å.", "In the study in r²SCAN, but for the move of the valence-band top to HSE06's, the last hole at a charge of +3 and +2 is bound hardly more deeply, if at all, than one that traps itself in the perfect crystal, which gains 0.51 eV with its self-interaction avoided. So it may belong or pass to the host, and those charges may not be stable. In our tests on oxides of Zn, Cd or main-group metals, DD-RSH-CAM's gap was usually wider than the measured one, in nine of them by 0.7 eV on average. So this gap may be too wide, and levels may lie nearer one edge or both than is given.", "The search can miss holes that are trapped on separate anions, and the hybrid was given a further start for them only where its notes say so, on one choice of atoms. So a state with several holes may lie lower than any here, by some tenths of an eV or more, which would move or add levels on the valence band's side.", "At a charge of +3 or +2, some of the holes are in a bond between the host's own O atoms. In DD-RSH-CAM the lowest such bond that we found in the perfect crystal, calculated likewise, has its own level (+2/0) 1.54 eV above the valence-band top. To move two of the defect's holes into one far away would cost 0.94 eV at +3 and 1.26 eV at +2.", "This Al has its usual valence at a charge of 0, so at −2 the last electrons may be trapped on the host's atoms beside it.", "This Al has no valence electron left to give once the defect's charge is 0, so at +2 the further holes are on the host's atoms."]}, "run_times": ["HSE06 single point, with a search for lower states, in our DFT code, 2 runs (80 atoms): 388 to 1,011 s each on 8 vCPUs (AMD EPYC, Intel Xeon).", "HSE06 relaxation, with a search for lower states, in our DFT code, 11 runs (80 atoms): 232 to 8,596 s each on 8 vCPUs (AMD EPYC, Intel Xeon).", "HSE06 band edges of the host in our DFT code (40 atoms): 54 s on 16 vCPUs (AMD EPYC).", "HSE06 relaxation of the host's own cell in our DFT code (40 atoms): 318 s on 8 vCPUs (Intel Xeon).", "HSE06 band edges of the host in our DFT code (40 atoms): 151 s on 8 vCPUs (Intel Xeon).", "DD-RSH-CAM single point, with a search for lower states, in our DFT code, 2 runs (80 atoms): 528 to 780 s each on 8 vCPUs (AMD EPYC).", "DD-RSH-CAM relaxation, with a search for lower states, in our DFT code, 10 runs (80 atoms): 414 to 10,053 s each on 8 vCPUs (AMD EPYC, Intel Xeon).", "DD-RSH-CAM band edges of the host in our DFT code (40 atoms): 93 s on 16 vCPUs (AMD EPYC).", "DD-RSH-CAM relaxation of the host's own cell in our DFT code (40 atoms): 278 s on 8 vCPUs (AMD EPYC).", "DD-RSH-CAM band edges of the host in our DFT code (40 atoms): 675 s on 8 vCPUs (Intel Xeon).", "HSE06 single point of a reference in our DFT code, 2 runs (1 to 2 atoms): 11 to 32 s each on 8 vCPUs (AMD EPYC).", "r²SCAN single point, with a search for lower states, in our DFT code, 5 runs (80 atoms): 51 to 355 s each on 8 vCPUs (AMD EPYC, Intel Xeon).", "r²SCAN single point of a reference in our DFT code, 2 runs (1 to 2 atoms): 3 to 11 s each on 8 vCPUs (AMD EPYC, Intel Xeon)."]}